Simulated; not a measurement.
{"formula": "YUAsO", "space_group": "P4/nmm", "property": "magnetic ground state among collinear orders", "method": {"name": "r²SCAN", "program": "dft", "known_error": "On compounds of Ce, Yb and the actinides in our tests, it told rightly whether a magnet has a net moment or is an antiferromagnet in 29 of 41, and gave moments to 30 of 43 that have no magnetic order. Its competing phases and elements may have used any of our builds. Put on one zero, their energies agreed within 0.13 meV per atom in nine of ten, but about one magnetic run in fifty ended in another state."}, "notes": ["The moments are spins alone, and a site's is that within a sphere whose radius is about 0.4 of its atom's shortest bond.", "The values with spin–orbit coupling rest on a further run, with no atom moved and the spins started along c. All the others leave it out. A small change in an actinide's spin doesn't show that the coupling matters little.", "A partly filled 5f shell has several states in r²SCAN, and a calculation can end in one that is up to 0.1 eV per atom above the lowest, with another gap and another ranking of the magnetic orders. In our tests, r²SCAN's volumes for metals with moments on uranium ran from 4% too small to 7% too large.", "The moments on uranium are the spins alone, without the orbital moment, which opposes the spin and is usually as large or larger. The real moments on uranium, and their order, may be quite different, and in many such metals they vanish.", "DFT can miss strong correlation in the 5f bands of uranium, so the real states at the Fermi level may be quite different.", "r²SCAN can give a metal moments that are too large, or that the real one lacks, and can choose the wrong order."], "caution": "Some of these results are doubtful; see the notes after them.", "values": {"magnetic_order": "antiferromagnetic", "kind_of_order_is_decided_in_this_method": false, "net_moment_μB_per_formula_unit": 0.0, "site_moments_μB": {"U": [2.1, -2.1], "As": [0.04, -0.04], "O": [0.05, -0.05]}, "with_spin_orbit": {"sizes_of_spin_moments_μB": {"U": 1.95}}, "without_it_on_the_same_k_points": {"sizes_of_spin_moments_μB": {"U": 2.1}}, "list_of_orders": [{"order": "the ground state's order (spins opposed in none of the U–U pairs at 3.74 Å, none at 4.25 Å and all at 7.38 Å)", "energy_meV_per_magnetic_atom": -1.2}, {"order": "parallel spins", "energy_meV_per_magnetic_atom": 0}, {"order": "spins opposed in all of the U–U pairs at 3.74 Å, none at 4.25 Å and all at 7.38 Å", "energy_meV_per_magnetic_atom": 6.4}, {"order": "spins opposed in all of the U–U pairs at 3.74 Å, none at 4.25 Å and none at 7.38 Å", "energy_meV_per_magnetic_atom": 6.6}]}, "structure": {"origin_choice": 2, "cell": {"a": 4.259, "c": 8.946}, "sites": [["Y", "2a", 0.75, 0.25, 0], ["U", "2c", 0.25, 0.25, 0.376], ["As", "2c", 0.25, 0.25, 0.7823], ["O", "2b", 0.75, 0.25, 0.5]], "relaxed_in": "r²SCAN", "starting_structure": "a calculated one from the Open Quantum Materials Database"}, "ground_state": {"method": "r²SCAN", "program": "dft", "energy_above_hull_meV_per_atom": 439}, "notes_on_the_results": {"notes": ["By their coarse meshes of k-points, the list's energies can be several meV off.", "The magnetic order is undecided, since the lowest states are too close to rank with confidence. One of them has a net moment of 2.5 μB per formula unit, and the values are for another. Spins are parallel out to 7.09 Å, and opposed in all of the U–U pairs at 7.37 Å and in none at 8.52 Å. The spins form (001) layers 2.2 to 6.7 Å apart, two up and two down.", "This is the lowest state found from nine collinear starts. The list's distances and energies, per U, are from rougher runs with fewer k-points, on the structure relaxed from parallel spins. With the two compared states relaxed and with the full k-points, this state lies 2.6 meV per U below parallel spins. The list leaves out further states, from +9.3 up."]}}